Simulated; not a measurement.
{"formula": "Mg3Ir2Ag", "space_group": "P4/mmm", "property": "relaxed structure and formation energy", "method": {"name": "r²SCAN", "program": "our DFT code", "known_error": "On alloys and other crystals with few anions or none in our tests, it missed measured formation enthalpies by 0.05 eV per atom and volumes by 1.5% on average. Its competing phases and elements may have used any of our builds. Put on one zero, their energies agreed within 0.13 meV per atom in nine of ten, but about one magnetic run in fifty ended in another state."}, "notes": ["A learned potential took the relaxation's first steps, and DFT finished it. No distortion of lower symmetry was looked for, except any that an order of spins or orbitals brings, so the crystal may be unstable against one.", "The values with spin–orbit coupling rest on a further run, with no atom moved. All the others leave it out. In our tests on six compounds, our DFT code and VASP differed by 0.01 eV per atom on average in the coupling's effect on the formation energy.", "The hull is built from a list of measured and predicted phases of these elements, in the same method. Most of those were relaxed by a learned potential and then loosely by DFT, which in a few left the potential's cell as it was.", "In our tests the cohesive energies of 22 transition metals missed by 0.4 eV per atom on average, and a compound carries its elements' errors in proportion.", "The states at the Fermi level are averaged over about 0.1 eV.", "A label such as Mg1 counts that element's sites, in the structure's order.", "The formation energy is relative to hcp Mg, fcc Ir and fcc Ag.", "Our list of phases has no other structure of this formula, so none was compared."], "values": {"formation_energy_eV_per_atom": -0.31, "energy_above_hull_meV_per_atom": 29, "cohesive_energy_eV_per_atom": 4.02, "band_gap_eV": 0.0, "states_at_fermi_level_per_eV_per_atom": 0.28, "unenhanced_sommerfeld_coefficient_mJ_per_K2_per_mol_of_atoms": 0.67, "density_g_per_cm3": 9.97, "volume_Å3_per_atom": 15.69, "magnetic_order": "none", "formation_energy_with_spin_orbit_eV_per_atom": -0.291, "band_gap_with_spin_orbit_eV": 0.0, "states_at_fermi_level_with_spin_orbit_per_eV_per_atom": 0.3, "dimensions_of_bonding": 3, "is_polar": false, "nearest_neighbours_Å": {"Mg–Ir": 2.65, "Mg–Ag": 2.85}, "neighbours": {"Mg1": "8 Ir at 2.71 Å and 6 Mg (2 at 2.91 and 4 at 3.18 Å)", "Mg2": "4 Ir at 2.65 Å, 4 Ag at 2.85 Å and 5 Mg (1 at 2.91 and 4 at 3.18 Å)", "Ir": "8 Mg (4 at 2.65 and 4 at 2.71 Å), 1 Ir at 3.03 Å and 1 Ag at 3.14 Å", "Ag": "8 Mg at 2.85 Å, 2 Ir at 3.14 Å and 4 Ag at 3.18 Å"}, "lowest_mixture_of_other_formulas": [{"formula": "Mg2IrAg", "space_group": "P4/mmm", "share_of_atoms": 0.667, "formation_energy_eV_per_atom": -0.308, "structure_is_from": "OQMD"}, {"formula": "MgIr", "space_group": "Cmce", "share_of_atoms": 0.333, "formation_energy_eV_per_atom": -0.401, "structure_is_from": "the Materials Project"}], "energy_above_that_mixture_meV_per_atom": 29}, "structure": {"cell": {"a": 3.179, "c": 9.31}, "sites": [["Mg", "1a", 0, 0, 0], ["Mg", "2g", 0, 0, 0.3126], ["Ir", "2h", 0.5, 0.5, 0.1629], ["Ag", "1d", 0.5, 0.5, 0.5]], "relaxed_in": "r²SCAN", "before_relaxation": {"source": "a calculated one from the Alexandria database", "space_group": "P4/mmm", "cell": {"a": 3.217, "c": 9.375}, "sites": [["Mg", "1a", 0, 0, 0], ["Mg", "2g", 0, 0, 0.3114], ["Ir", "2h", 0.5, 0.5, 0.1635], ["Ag", "1d", 0.5, 0.5, 0.5]]}}, "notes_on_the_results": {"notes": ["No lower state came from starting with parallel spins."]}, "run_times": {"relaxation_and_ground_state": ["The learned potential PET-MAD, first guess at the structure, which DFT may not use (6 atoms): 14 s on 4 vCPUs (AMD EPYC).", "Our DFT code, r²SCAN single point, 5 runs (6 atoms): from 5 s (324 k-points, light settings) to 9 s (968 k-points) on 4 vCPUs (AMD EPYC), summing to 39 s.", "Our DFT code, r²SCAN relaxation (6 atoms, 392 k-points, 5 steps): 16 s on 4 vCPUs (AMD EPYC).", "Our DFT code, r²SCAN single point with band energies (6 atoms, 432 k-points, bands at 234 k-points): 14 s on 4 vCPUs (AMD EPYC).", "Our DFT code, r²SCAN single point with density of states (6 atoms, 200 k-points, 1,600-point k-mesh for the density of states): 12 s on 4 vCPUs (AMD EPYC).", "Our DFT code, r²SCAN+SOC single point with density of states (6 atoms, 200 k-points, 1,600-point k-mesh for the density of states): 22 s on 16 vCPUs (Intel Xeon).", "Together these used 12 vCPU-minutes."]}}